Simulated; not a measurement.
{"formula": "Ti2GaSb3", "space_group": "P-4m2", "property": "plasma frequency and Fermi velocity", "method": {"name": "r²SCAN", "program": "The DFT code and BoltzTraP2 26.3.1", "known_error": "In our tests on 28 metals, its plasma frequencies missed the measured ones by 13% in the median and were mostly too high, most of all in the magnets Fe and FeSn, at 1.7 and 2.6 times the measured."}, "notes": ["BoltzTraP2 interpolated the bands from 400 irreducible k-points. The sums over the Fermi surface are at 300 K, without spin–orbit coupling. The plasma frequency is Drude's, unscreened. All electrons are taken to have one mean free path λ, which isn't calculated. Correlations that make electrons heavier are left out."], "values": {"plasma_frequency_eV": 3.54, "rms_fermi_velocity_1e5_m_per_s": 4.85, "resistivity_times_mean_free_path_1e-16_ohm_m2": 20.5, "lowest_plasma_frequency_eV": 1.72, "highest_plasma_frequency_eV": 4.17, "resistivity_times_mean_free_path_along_best_axis_1e-16_ohm_m2": 14.9, "resistivity_times_mean_free_path_along_worst_axis_1e-16_ohm_m2": 82.5}, "structure": {"cell": {"a": 3.819, "c": 8.346}, "sites": [["Ti", "2g", 0, 0.5, 0.2587], ["Ga", "1a", 0, 0, 0], ["Sb", "1b", 0.5, 0.5, 0], ["Sb", "2g", 0, 0.5, 0.6169]], "relaxed_in": "r²SCAN", "starting_structure": "a calculated one, made by putting other elements into a structure from the Materials Project or the Crystallography Open Database and relaxing it with the learned potential PET-OMat"}, "ground_state": {"method": "r²SCAN", "program": "dft", "energy_above_hull_meV_per_atom": 40, "magnetic_order": "none"}, "notes_on_the_results": {"notes": ["The plasma frequency is 4.17 eV in the ab plane and 1.72 along c, with a root mean square of 3.54. On their own k-mesh, these sums have 0.41 states per eV and atom at the Fermi level.", "The resistivity times λ is 14.9 × 10⁻¹⁶ Ω m² in the ab plane and 82.5 along c, with a harmonic mean of 20.5."]}, "run_times": {"this_property": ["r²SCAN single point with band energies, 2 runs (6 atoms, 384 k-points): 14 s (bands at 72 k-points) and 19 s (bands at 165 k-points) on 4 vCPUs (AMD EPYC).", "r²SCAN single point with band energies, 3 runs (6 atoms, 384 k-points): from 10 s to 12 s (both of those: bands at 320 k-points) on 16 vCPUs (AMD EPYC), summing to 33 s.", "BoltzTraP2, band interpolation and Boltzmann transport, 3 runs (6 atoms, 4 bands): from 3 s (72 irreducible k-points) to 5 s (400 irreducible k-points) on 4 vCPUs (AMD EPYC), summing to 11 s.", "Together these used 12 vCPU-minutes."]}}